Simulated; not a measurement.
{"formula": "La2Pd3Al2", "space_group": "Cmcm", "property": "Bader charges", "method": {"name": "r²SCAN, with Bader's analysis of the density", "program": "our DFT code", "known_error": "In our tests on over 100 crystals, our DFT code's and VASP's mean charges of an element differed by 0.01 e in the median, and by about 0.3 e at most, in perchlorates, where our DFT code's match a calculation with all the electrons."}, "notes": ["Sites are numbered by element in the order of the structure's list, and are given only where an element's atoms differ by 0.05 e or more.", "A Bader charge is not an oxidation state: in a salt it's usually smaller, and in an alloy it also counts how the atoms share the space.", "Our own script averages the atoms' charges, and gives any maximum of the density on a bond between two like atoms of a non-metal or metalloid to those atoms.", "Electrons between the atoms, as in an electride, count as an atom's unless the density has a maximum there."], "values": {"mean_charges_e": {"La": 1.49, "Pd": -1.83, "Al": 1.26}, "charges_of_unlike_sites_e": {"La1": 1.54, "La2": 1.44, "Pd1": -2.74, "Pd2": -1.38}, "mean_basin_volumes_Å3": {"La": 22.1, "Pd": 27.9, "Al": 10.9}}, "structure": {"cell": {"a": 4.21, "b": 19.112, "c": 7.44}, "sites": [["La", "4c", 0, 0.0669, 0.25], ["La", "4c", 0, 0.859, 0.25], ["Pd", "4c", 0, 0.2304, 0.25], ["Pd", "8f", 0, 0.4313, 0.037], ["Al", "8f", 0, 0.2991, 0.5583]], "relaxed_in": "r²SCAN", "starting_structure": "a calculated one from the Alexandria database"}, "ground_state": {"method": "r²SCAN", "program": "our DFT code", "energy_above_hull_meV_per_atom": 3, "magnetic_order": "none"}, "run_times": {"this_property": ["Our DFT code, r²SCAN single point with Bader charges (14 atoms, 320 k-points): 18 s on 16 vCPUs (AMD EPYC)."]}}